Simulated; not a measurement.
{"formula": "YTe5", "space_group": "Cmcm", "property": "relaxed structure and formation energy", "method": {"name": "r²SCAN+rVV10", "program": "dft", "known_error": "On layered crystals in our tests, it missed measured formation enthalpies by 0.08 eV per atom and volumes by 1.9% on average. Its competing phases and elements may have used any of our builds. Put on one zero, their energies agreed within 0.13 meV per atom in nine of ten, but about one magnetic run in fifty ended in another state."}, "notes": ["The values with spin–orbit coupling rest on a further run, with no atom moved. All the others leave it out.", "The hull is built from a list of measured and predicted phases of these elements, in the same method. Most of those were relaxed by a learned potential and then loosely by DFT, which in a few left the potential's cell as it was.", "In our tests the cohesive energies of 22 transition metals missed by 0.4 eV per atom on average, and a compound carries its elements' errors in proportion.", "The states at the Fermi level are averaged over about 0.1 eV.", "A label such as Te1 counts that element's sites, in the structure's order.", "The formation energy is relative to hcp Y (ferromagnetic in r²SCAN+rVV10, unlike the real metal; the moments lower that metal by about 40 meV per Y atom) and trigonal Te.", "Our list of phases has no other structure of this formula, so none was compared."], "structure": {"cell": {"a": 3.962, "b": 15.798, "c": 13.77}, "sites": [["Y", "4c", 0, 0.1773, 0.25], ["Te", "4c", 0, 0.8282, 0.25], ["Te", "8f", 0, 0.2889, 0.0642], ["Te", "8f", 0, 0.4496, 0.6509]], "relaxed_in": "r²SCAN+rVV10", "before_relaxation": {"source": "a calculated one from the Alexandria database", "space_group": "Cmcm", "cell": {"a": 4.011, "b": 16.926, "c": 13.863}, "sites": [["Y", "4c", 0, 0.1751, 0.25], ["Te", "4c", 0, 0.8175, 0.25], ["Te", "8f", 0, 0.2832, 0.0682], ["Te", "8f", 0, 0.4433, 0.6509]]}}, "values": {"formation_energy_eV_per_atom": -0.619, "energy_above_hull_meV_per_atom": 102, "cohesive_energy_eV_per_atom": 3.43, "band_gap_eV": 0.0, "states_at_fermi_level_per_eV_per_atom": 0.28, "unenhanced_sommerfeld_coefficient_mJ_per_K2_per_mol_of_atoms": 0.65, "density_g_per_cm3": 5.6, "volume_Å3_per_atom": 35.91, "magnetic_order": "none", "formation_energy_with_spin_orbit_eV_per_atom": -0.619, "band_gap_with_spin_orbit_eV": 0.0, "states_at_fermi_level_with_spin_orbit_per_eV_per_atom": 0.29, "dimensions_of_bonding": 2, "is_polar": false, "nearest_neighbours_Å": {"Te–Te": 2.73, "Y–Te": 3.1}, "neighbours": {"Y": "8 Te (2 at 3.10, 2 at 3.11 and 4 at 3.13 Å)", "Te1": "2 Y at 3.10 Å and 4 Te at 3.29 Å", "Te2": "4 Te (2 at 2.93 and 2 at 3.29 Å) and 1 Y at 3.11 Å", "Te3": "1 Te at 2.73 Å and 2 Y at 3.13 Å"}, "shortest_distances_of_other_pairs_Å": {"Y–Y": 3.96}, "lowest_mixture_of_other_formulas": [{"formula": "YTe3", "space_group": "Cmcm", "share_of_atoms": 0.667, "formation_energy_eV_per_atom": -1.081, "structure_is_from": "the Materials Project"}, {"formula": "Te", "share_of_atoms": 0.333}], "energy_above_that_mixture_meV_per_atom": 102}, "notes_on_the_results": {"notes": ["DFT reaches this structure both by itself and after a learned potential has taken the relaxation's first steps. No distortion of lower symmetry was looked for, except any that an order of spins or orbitals brings, so the crystal may be unstable against one.", "Through its 8 Te, Y shares faces with 2 Y.", "The strongest bonds, judged by their lengths, form layers, and the shortest contact between those is Te–Te at 4.26 Å.", "No lower state came from starting with parallel spins.", "Its electrons could fill whole bands, but these overlap the next by at least 1.33 eV."]}, "run_times": {"relaxation_and_ground_state": ["The learned potential PET-MAD, first guess at the structure, which DFT may not use (12 atoms): 13 s on 4 vCPUs (AMD EPYC).", "r²SCAN+rVV10 single point, 5 runs (12 atoms): from 22 s to 31 s (both of those: 96 k-points, light settings) on 4 vCPUs (Intel Xeon), summing to 2.2 min.", "r²SCAN+rVV10 single point, 9 runs (spin-polarised, light settings): from 6 s (12 atoms, 80 k-points) to 50 s (24 atoms, 48 k-points) on 16 vCPUs, summing to 3.1 min.", "r²SCAN+rVV10 relaxation, 7 runs (12 atoms): from 16 s (48 k-points, 7 steps) to 88 s (240 k-points, 15 steps) on 16 vCPUs, summing to 4.5 min.", "r²SCAN+rVV10 single point with band energies (12 atoms, 135 k-points, bands at 124 k-points): 13 s on 16 vCPUs (AMD EPYC).", "r²SCAN+rVV10 single point with density of states (12 atoms, 81 k-points, 648-point k-mesh for the density of states): 17 s on 16 vCPUs (Intel Xeon).", "r²SCAN+rVV10+SOC single point with density of states (12 atoms, 81 k-points, 648-point k-mesh for the density of states): 68 s on 16 vCPUs (Intel Xeon).", "Together these used 2.6 vCPU-hours."]}}